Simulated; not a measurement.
{"formula": "HfZrTiNiPd3As4", "space_group": "Pm", "property": "orbital make-up of the electronic states", "method": {"name": "r²SCAN, with Löwdin's projections of the states", "program": "our DFT code", "known_error": "In our tests on 61 crystals, our DFT code and VASP agreed within 0.05 eV on a centre and 1 point on a share nine times in ten, but another choice of orbitals often changes a share by 10 to 60% of itself, and typically moves a centre by 0.1 eV, or by 0.3 for an early metal's d and 0.7 for a metal's p."}, "notes": ["Our DFT code projects the states on free atoms' orbitals, made orthogonal by Löwdin's method, and our own script averages over energy, so counts and shares are approximate.", "A shell's centre is the mean energy of the middle 80% of its filled states, over all its element's atoms, and its marks are the means around their 10% and 90% points. Its count includes its share of the bonds, so a formally empty shell has one too.", "Energies are from the Fermi level, and states are counted down to −12 eV, or −17 for Hf 5d, Zr 4d, Ti 3d, As 4s and As 4p. A shell may have gaps between its marks, so its centre is a mean and needn't be a level. Weight in a distant band can pull a mark far out, and the centre too.", "Densities of states are of both spins, and are converged to about 5%, except beside narrow peaks and in dips. Those at the Fermi level are averaged over about 0.1 eV, so beside a steep edge they take in its tail.", "The rest of the states lies in shells that aren't named, such as most elements' outer s, or in no orbital, as between the atoms. Most metals' empty p shells aren't projected on, so their neighbours' counts and shares take in part of that weight.", "These states are calculated without spin–orbit coupling, which would split Hf 5d."], "values": {"filled_shells": {"Hf 5d": {"electrons_per_atom": 3.0, "centre_eV": -3.17, "lower_mark_eV": null, "upper_mark_eV": -0.8}, "Zr 4d": {"electrons_per_atom": 3.1, "centre_eV": -2.99, "lower_mark_eV": -7.7, "upper_mark_eV": -0.7}, "Ti 3d": {"electrons_per_atom": 2.9, "centre_eV": -2.28, "lower_mark_eV": -6.2, "upper_mark_eV": -0.6}, "Ni 3d": {"electrons_per_atom": 8.9, "centre_eV": -2.11, "lower_mark_eV": -3.8, "upper_mark_eV": -0.9}, "Pd 4d": {"electrons_per_atom": 9.2, "centre_eV": -3.75, "lower_mark_eV": -5.6, "upper_mark_eV": -1.8}, "As 4s": {"electrons_per_atom": 1.6, "centre_eV": -12.09, "lower_mark_eV": -12.9, "upper_mark_eV": -7.5}, "As 4p": {"electrons_per_atom": 3.8, "centre_eV": -4.2, "lower_mark_eV": -6.4, "upper_mark_eV": -1.2}}, "states_at_the_fermi_level_per_eV_per_atom": 0.1, "mean_states_per_eV_per_atom_in_ranges_from_the_fermi_level": {"−1.5 to 0 eV": 0.58, "−0.3 to 0 eV": 0.13, "0 to 0.3 eV": 0.26, "0 to 1.5 eV": 0.58}, "shares_at_the_fermi_level_percent": {"As 4p": 23, "Ti 3d": 22, "Pd 4d": 16, "Zr 4d": 12, "Hf 5d": 12, "Ni 3d": 10, "As 4s": 1, "the rest": 4}, "states_at_the_fermi_level_per_eV_per_atom_of_its_element": {"Hf 5d": 0.14, "Zr 4d": 0.14, "Ti 3d": 0.25, "Ni 3d": 0.12, "Pd 4d": 0.062, "As 4s": 0.003, "As 4p": 0.064}}, "structure": {"cell": {"a": 6.449, "b": 3.822, "c": 7.615, "beta": 91.95}, "sites": [["Hf", "1a", 0, 0, 0], ["Zr", "1b", 0.0774, 0.5, 0.3771], ["Ti", "1b", 0.5736, 0.5, 0.4987], ["Ni", "1a", 0.3888, 0, 0.2498], ["Pd", "1a", 0.9009, 0, 0.6303], ["Pd", "1b", 0.1806, 0.5, 0.7578], ["Pd", "1b", 0.6833, 0.5, 0.1157], ["As", "1a", 0.3163, 0, 0.5591], ["As", "1a", 0.7701, 0, 0.3165], ["As", "1b", 0.293, 0.5, 0.0765], ["As", "1b", 0.7514, 0.5, 0.8003]], "relaxed_in": "r²SCAN", "starting_structure": "a calculated one from the Open Quantum Materials Database"}, "ground_state": {"method": "r²SCAN", "program": "our DFT code", "energy_above_hull_meV_per_atom": 18, "magnetic_order": "none"}, "notes_on_the_results": {"notes": ["Part of Hf 5d lies far down, among the s bands, which pull its lower mark down to −8.2 eV, so that isn't given as a value.", "Within 1.5 eV of the Fermi level the density of states, per eV and atom and averaged over about 0.1 eV, is highest (0.86) at +1.25 eV. Within 1.5 eV of the Fermi level it is lowest (0.092) at −0.05 eV."]}, "run_times": {"this_property": ["Our DFT code, r²SCAN single point with density of states (11 atoms, 270 k-points, 1,530-point k-mesh for the density of states): 68 s on 16 vCPUs (AMD EPYC)."]}}